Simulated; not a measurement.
{"formula": "CaReO4Cl·2H2O", "space_group": "Cmcm", "property": "relaxed structure and formation energy", "method": {"name": "r²SCAN", "program": "dft", "known_error": "On oxides and halides in our tests, it missed measured formation enthalpies by 0.07 eV per atom and volumes by 1% on average. Its competing phases and elements may have used any of our builds. Put on one zero, their energies agreed within 0.13 meV per atom in nine of ten, but about one magnetic run in fifty ended in another state."}, "notes": ["The values with spin–orbit coupling rest on a further run, with no atom moved. All the others leave it out.", "The hull is built from a list of measured and predicted phases of these elements, in the same method. Most of those were relaxed by a learned potential and then loosely by DFT, which in a few left the potential's cell as it was.", "In our tests the cohesive energies of 22 transition metals missed by 0.4 eV per atom on average, and a compound carries its elements' errors in proportion.", "The formation energy leaves out zero-point energy, which matters with so much hydrogen.", "A label such as O1 counts that element's sites, in the structure's order.", "Our list of phases has no other structure of this formula, so none was compared.", "The gap in r²SCAN is typically 20 to 30% too narrow, by our tests."], "structure": {"cell": {"a": 7.033, "b": 14.19, "c": 6.653}, "sites": [["Ca", "4c", 0, 0.091, 0.25], ["Re", "4c", 0, 0.742, 0.25], ["O", "8e", 0.2024, 0, 0], ["O", "8f", 0, 0.1853, 0.5424], ["O", "8g", 0.1989, 0.6711, 0.25], ["H", "16h", 0.2101, 0.4556, 0.0658], ["Cl", "4c", 0, 0.3848, 0.25]], "relaxed_in": "r²SCAN", "before_relaxation": {"source": "a measured one from the Crystallography Open Database", "space_group": "Cmcm", "cell": {"a": 7.009, "b": 14.148, "c": 6.656}, "sites": [["Ca", "4c", 0, 0.0899, 0.25], ["Re", "4c", 0, 0.7427, 0.25], ["O", "8e", 0.2028, 0, 0], ["O", "8f", 0, 0.1843, 0.5423], ["O", "8g", 0.1996, 0.6716, 0.25], ["H", "16h", 0.236, 0.462, 0.039], ["Cl", "4c", 0, 0.3834, 0.25]]}}, "values": {"formation_energy_eV_per_atom": -1.746, "energy_above_hull_meV_per_atom": 0, "cohesive_energy_eV_per_atom": 4.62, "band_gap_eV": 3.68, "gap_is_direct": false, "least_direct_gap_eV": 3.83, "density_g_per_cm3": 3.62, "volume_Å3_per_atom": 12.77, "magnetic_order": "none", "formation_energy_with_spin_orbit_eV_per_atom": -1.74, "band_gap_with_spin_orbit_eV": 3.65, "least_direct_gap_with_spin_orbit_eV": 3.78, "dimensions_of_bonding": 3, "is_polar": false, "nearest_neighbours_Å": {"O–H": 0.98, "Re–O": 1.72, "H–Cl": 2.17, "Ca–O": 2.36}, "neighbours": {"Ca": "8 O (2 at 2.36, 2 at 2.40 and 4 at 2.54 Å)", "Re": "4 O at 1.72 Å [ReO₄ tetrahedron]", "O1": "2 H at 0.98 Å (103° apart) and 2 Ca at 2.54 Å (Ca–O–Ca 112°)", "O2 and O3": "1 Re at 1.72 Å and 1 Ca at 2.36 to 2.40 Å", "H": "1 O at 0.98 Å, facing 1 Cl at 2.17 Å (O–H···Cl 167°)", "Cl": "4 H at 2.17 Å"}, "lowest_mixture_of_other_formulas": [{"formula": "CaCl2·4H2O", "space_group": "P-1", "share_of_atoms": 0.577, "formation_energy_eV_per_atom": -1.406, "structure_is_from": "the Materials Project"}, {"formula": "CaRe2O8", "space_group": "P-3m1", "share_of_atoms": 0.423, "formation_energy_eV_per_atom": -2.163, "structure_is_by_analogy": true}], "energy_above_that_mixture_meV_per_atom": -20}, "measured": ["Measured at 85 K: a = 7.009 Å, b = 14.148 Å and c = 6.656 Å (Jarek et al., Acta Crystallographica C, 2007; COD 2016137). The relaxed volume is 0.6% larger. In the measured cell, the relaxed fractional coordinates put every atom but H within 0.02 Å of its measured place, and every H within 0.27 Å. A measured place of H is often rough, above all where it was found with X-rays, which hardly see H and put it too near the atom that it is bonded to.", "Measured: volume 12.69 Å³/atom (85 K, diffraction)."], "notes_on_the_results": {"notes": ["DFT reaches this structure both by itself and after a learned potential has taken the relaxation's first steps. No distortion of lower symmetry was looked for, except any that an order of spins or orbitals brings, so the crystal may be unstable against one.", "Through its 8 O, Ca shares edges with 2 Ca, and corners with 4 Re. Through its 4 O, Re shares corners with 4 Ca. That count leaves out Cl.", "The formation energy is relative to fcc Ca, hcp Re, O₂ molecules, H₂ molecules and Cl₂ molecules.", "The relaxed crystal is itself among the listed phases, one from the Materials Project, and the Materials Project or the COD lists a sample in its space group.", "No moments survive from a start with parallel spins.", "The band gap is indirect, from a point near k = (0.34, 0, 0.34) to the zone-boundary point k = (0, 1, 0). The least direct gap lies at a point near k = (0, 0.5, 0). Here k is in the reciprocal axes of the conventional cell."]}, "run_times": {"relaxation_and_ground_state": ["The learned potential PET-MAD, first guess at the structure, which DFT may not use (26 atoms): 18 s on 4 vCPUs (AMD EPYC).", "r²SCAN single point, 3 runs (26 atoms): from 13 s (16 k-points) to 19 s (36 k-points, spin-polarised) on 4 vCPUs (AMD EPYC), summing to 50 s.", "r²SCAN relaxation, 2 runs (26 atoms): 10 s (128 k-points, 2 steps) and 13 s (36 k-points, 9 steps) on 16 vCPUs (AMD EPYC).", "r²SCAN relaxation, 2 runs (26 atoms, 16 k-points): 18 s (8 steps) and 18 s (5 steps) on 4 vCPUs (AMD EPYC).", "r²SCAN single point with band energies, 2 runs (26 atoms, 36 k-points): 6 s (bands at 20 k-points) and 13 s (bands at 64 k-points) on 16 vCPUs (AMD EPYC).", "r²SCAN+SOC single point with band energies (26 atoms, 16 k-points, bands at 11 k-points): 12 s on 16 vCPUs (AMD EPYC).", "Together these used 21 vCPU-minutes."]}}